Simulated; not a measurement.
{"formula": "MgZr2Cu3", "space_group": "P-3m1", "property": "magnetic ground state among collinear orders", "method": {"name": "r²SCAN", "program": "dft", "known_error": "On metals with no moment on V to Ni or in an f shell in our tests, it told rightly whether a magnet has a net moment or is an antiferromagnet in 4 of 7, gave moments to 7 of 18 that have no magnetic order, and made weak magnets' moments several times too large. Its competing phases and elements may have used any of our builds. Put on one zero, their energies agreed within 0.13 meV per atom in nine of ten, but about one magnetic run in fifty ended in another state."}, "notes": ["The moments are spins alone, and a site's is that within a sphere whose radius is about 0.4 of its atom's shortest bond.", "A label such as Zr2 counts that element's sites, in the structure's order.", "r²SCAN can give a metal moments that are too large, or that the real one lacks, and can choose the wrong order."], "caution": "Some of these results are doubtful; see the notes after them.", "structure": {"cell": {"a": 4.522, "c": 11.195}, "sites": [["Mg", "2d", "1/3", "2/3", 0.1642], ["Zr", "1a", 0, 0, 0], ["Zr", "1b", 0, 0, 0.5], ["Zr", "2d", "1/3", "2/3", 0.676], ["Cu", "2c", 0, 0, 0.2476], ["Cu", "2d", "1/3", "2/3", 0.415], ["Cu", "2d", "1/3", "2/3", 0.9207]], "relaxed_in": "r²SCAN", "starting_structure": "a calculated one from the Alexandria database"}, "values": {"magnetic_order": "antiferromagnetic", "kind_of_order_is_decided_in_this_method": true, "net_moment_μB_per_formula_unit": 0.0, "site_moments_μB": {"Zr2": [0.42, -0.42], "Zr3": [0.18, -0.18], "Cu1": [0.04, -0.04], "Cu2": [0.08, -0.08]}, "list_of_orders": [{"order": "parallel spins", "energy_meV_per_magnetic_atom": 0}, {"order": "the ground state's order (spins opposed in none of the Zr2–Zr2 pairs at 4.52 Å and all of the Zr3–Zr3 pairs at 7.71 Å)", "energy_meV_per_magnetic_atom": 0.5}, {"order": "spins opposed in 2/3 of the Zr2–Zr2 pairs at 4.52 Å (0.4 μB on only 1/3 of the Zr)", "energy_meV_per_magnetic_atom": 45}]}, "ground_state": {"method": "r²SCAN", "program": "dft", "energy_above_hull_meV_per_atom": 35}, "notes_on_the_results": {"notes": ["By their coarse meshes of k-points, the list's energies can be several meV off.", "Spins are parallel out to 9.04 Å, and opposed in all of the Zr2–Zr2 pairs at 11.20 Å and in none at 11.96 Å. That leaves out the Zr atoms with smaller moments. The spins form alternating (001) layers, 11.2 Å apart.", "This is the lowest state found from 11 collinear starts. The list's distances and energies, per magnetic atom, are from rougher runs with fewer k-points, on the structure relaxed from parallel spins. With the full k-points, and relaxed only where that promised a gain, this state lies 4.1 meV per magnetic atom below parallel spins. Relaxing this order promised next to no gain, so its structure is the one to which the parallel start relaxed. The list leaves out the state without moments, which lies at +82. The atoms that count as magnetic here are 1/4 of the Zr."]}}